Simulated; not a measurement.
{"material": "amorphous SiO₂/largely crystalline HfO₂ with an oxide layer of 75% Nb and 25% Y", "family": "dipole layers between amorphous silica and largely crystalline hafnia", "design": {"dopant": "Y", "codopant": "Nb", "share": 75}, "added_cations_1e14_per_cm2": {"Nb": 5.44, "Y": 1.81}, "method": "Learned potentials made this structure. NEP89 quenched the two films, and PET-MAD relaxed them, and then, with every mass set to 25 u, melted the middle of the stack at 5000 K, held it at 3200 K for 4.5 ps, cooled it to 1400 K in 9 ps and then to 100 K, and relaxed it. r²SCAN at 500 eV (PAW, Γ point, dipole correction) then relaxed it for up to 12 steps, towards 0.12 eV/Å. Atoms tagged 0 stayed where the potentials put them, and those tagged 2 moved as one body. The undoped stacks' and crystalline oxides' values were calculated beforehand in the DFT code, with the same PAW files. A threshold shift is the vacuum step of a blank, which is the same stack with a layer of HfO₂, less this stack's.", "check_against_measurements": "This method missed its check: for six elements, differences between mean shifts were 0.32 V off, where 0.25 was allowed and predicting no change gives 0.44. That supports a large change's direction, and not its size. The other quantities are unchecked. No measured shift was compared for Nb. Measured with Y alone, in other stacks: −0.14 V for 0.1 nm of its oxide, and −0.22 V for 0.7 nm (Zheng et al., IEEE Transactions on Electron Devices, 2022).", "limits": "There is no silicon channel, gate metal or fixed charge, and the layer was put at the interface by hand. The potentials have no explicit long-range electrostatics. PET-MAD's energies favour large dipoles more than r²SCAN's do, so it probably exaggerates differences between layers. The slab's free faces can set its gap. The melt's height is fixed by an assumed volume for each oxide, which the added thickness mostly repeats.", "note": "This is one small glass. Its step scatters from glass to glass by 0.6 to 1.2 V, depending on the layer, so only the mean of many is a prediction. A state's shares are as the DFT code divides it among the atoms, and another division would give other shares.", "zero_of_the_shifts": "The blank only adds HfO₂ to HfO₂, which should shift nothing, yet its vacuum step lies 0.26 ± 0.05 V from that of the stack with no layer, for an unknown cause. So the zero of these shifts is unsure by about that much, and those from the blank were mostly more negative than the measured ones. This layer's mean shift is negative from the blank and positive from the stack with no layer, so the calculation doesn't show which way it moves a threshold.", "threshold_shift_of_all_cells_V": {"mean": -0.268, "standard_error": 0.062, "cells": 126, "mean_from_the_stack_with_no_layer": 0.007}, "r2SCAN": {"vacuum_step_hafnia_less_silica_eV": -1.369, "slab_gap_eV": 3.249, "highest_filled_state_shares": {"O": 0.93, "Si": 0.0, "Hf": 0.02, "Y": 0.0, "Nb": 0.04}, "lowest_empty_state_shares": {"O": 0.32, "Si": 0.01, "Hf": 0.03, "Y": 0.02, "Nb": 0.63}, "threshold_shift_V": -0.575, "largest_force_left_eV_per_angstrom": 0.063, "dopants": {"Nb": {"effective_coordination_number": 4.79, "oxygen_bond_angstrom": 1.93, "share_of_its_oxygens_on_Si": 0.16, "share_of_its_oxygens_on_Hf": 0.77}, "Y": {"effective_coordination_number": 5.11, "oxygen_bond_angstrom": 2.256, "share_of_its_oxygens_on_Si": 0.33, "share_of_its_oxygens_on_Hf": 0.44}}, "Si_O_Si_bridges": 43, "oxygens_on_one_Si": 10, "O_O_bonds": 0}, "structure_from_the_learned_potentials": {"cell_angstrom": [10.5, 10.5, 30.0], "elements": "O O O O O Si Si O Si Si Si Si O O O O O O Si O O O Si O Si Si O Si Si O O O O O O Si O O O O Si O O O O Si Si Si O O O Si Si Si O O O O O O O Si O O O Si O O Si Si O O Hf Hf O Hf Hf O Hf O O O O O Hf O O O O Hf O O Hf Hf Hf Hf Hf O Hf O O Hf Hf O O O O O O O O Hf O O Hf O Hf O O O O O Hf O O Hf O O O O O Hf O O O O Hf O Hf O O O Hf O O O O Y Nb O Nb Nb Nb O O Nb Nb O O O O O O O O O O O Y O", "tags": "11100010101011010011110001001100010111001110101101010011110111000111000021212112221112111112212111112221211122222222222121111112212221112112122211111111111111111111111111", "positions_angstrom": [[7.768, 0.477, 10.38], [1.148, 8.007, 9.613], [8.108, 0.161, 13.109], [3.056, 2.138, 5.461], [9.836, 2.84, 7.754], [6.588, 8.017, 8.711], [9.37, 7.998, 11.685], [6.633, 6.939, 7.506], [2.736, 8.256, 9.465], [5.746, 5.693, 7.019], [5.096, 1.945, 11.293], [9.728, 3.36, 6.2], [9.53, 9.228, 10.633], [9.66, 3.637, 16.217], [7.892, 8.933, 8.556], [0.907, 0.688, 12.405], [4.562, 0.267, 6.628], [6.863, 2.815, 7.694], [6.37, 7.435, 11.857], [2.261, 9.767, 21.071], [6.493, 1.965, 12.136], [6.392, 7.379, 10.21], [1.737, 2.535, 6.295], [1.404, 1.349, 7.371], [3.181, 6.99, 6.874], [0.731, 6.496, 10.012], [0.522, 5.616, 8.703], [4.098, 9.515, 7.495], [8.049, 0.142, 14.748], [3.08, 9.905, 13.037], [2.936, 9.624, 8.647], [5.341, 8.984, 8.384], [10.031, 4.957, 6.325], [9.208, 2.134, 11.8], [1.696, 6.51, 6.473], [0.278, 1.863, 11.484], [3.447, 8.451, 10.884], [0.177, 5.978, 14.937], [3.284, 7.019, 8.509], [5.412, 4.876, 8.38], [4.153, 9.506, 11.894], [0.511, 1.636, 9.9], [2.519, 4.627, 13.468], [1.871, 3.975, 7.063], [1.097, 3.215, 11.965], [6.883, 3.196, 6.099], [2.625, 3.256, 12.69], [2.012, 0.469, 13.614], [3.531, 8.483, 6.372], [3.784, 2.838, 11.665], [0.426, 2.668, 5.339], [5.914, 5.116, 13.982], [5.512, 3.273, 8.494], [0.095, 1.511, 8.326], [9.813, 6.609, 10.892], [7.888, 7.838, 12.267], [1.766, 5.899, 11.052], [10.284, 7.873, 13.057], [6.562, 4.777, 5.97], [4.624, 0.393, 11.172], [1.441, 0.121, 15.038], [8.699, 10.022, 9.435], [9.449, 0.382, 8.229], [4.343, 6.039, 6.294], [8.344, 2.953, 5.492], [7.873, 1.172, 11.865], [5.568, 2.649, 9.936], [5.426, 8.638, 12.407], [0.892, 5.282, 7.165], [4.426, 1.811, 6.252], [4.299, 2.592, 7.675], [5.72, 2.302, 5.404], [7.404, 1.828, 24.231], [0.371, 8.954, 20.452], [2.151, 0.684, 24.65], [3.006, 1.487, 20.906], [3.903, 1.835, 24.231], [4.452, 6.803, 20.387], [7.463, 6.762, 17.794], [2.148, 5.938, 24.658], [0.4, 3.088, 22.652], [9.151, 8.378, 24.6], [6.184, 0.368, 17.848], [3.18, 3.917, 16.336], [4.891, 2.186, 18.381], [5.655, 0.684, 24.654], [1.089, 1.34, 20.256], [7.304, 6.188, 19.761], [5.893, 9.269, 20.887], [7.658, 0.429, 19.163], [9.618, 7.299, 20.574], [0.398, 5.613, 22.844], [3.898, 7.088, 24.228], [0.361, 5.604, 20.188], [9.151, 9.746, 23.122], [4.227, 5.663, 16.893], [7.445, 4.028, 19.943], [6.478, 2.165, 19.608], [4.328, 2.599, 15.256], [9.173, 4.622, 20.926], [9.148, 5.936, 24.661], [0.4, 1.831, 24.231], [5.652, 9.749, 23.125], [8.953, 9.782, 20.843], [5.65, 5.94, 24.658], [1.591, 7.378, 20.087], [2.437, 6.56, 16.432], [0.25, 6.268, 18.193], [7.403, 0.363, 22.833], [5.65, 3.126, 24.605], [9.151, 3.123, 24.614], [2.15, 9.752, 23.122], [2.147, 8.379, 24.594], [0.4, 8.339, 22.641], [7.401, 7.085, 24.23], [0.4, 0.366, 22.836], [9.15, 4.495, 23.139], [7.41, 3.086, 22.652], [5.647, 8.38, 24.6], [0.723, 9.299, 18.49], [3.901, 8.34, 22.642], [4.143, 0.477, 19.762], [0.308, 10.384, 16.693], [2.158, 4.818, 21.011], [6.905, 9.708, 15.352], [7.666, 7.954, 20.613], [0.482, 3.885, 18.913], [7.405, 8.335, 22.644], [3.9, 5.612, 22.845], [7.731, 4.548, 17.824], [3.904, 0.366, 22.838], [5.65, 4.5, 23.136], [2.152, 3.126, 24.606], [7.708, 8.642, 18.738], [9.256, 0.587, 17.951], [3.949, 1.244, 16.858], [0.399, 7.087, 24.228], [4.978, 0.852, 14.549], [3.996, 8.781, 20.346], [9.149, 0.679, 24.652], [8.801, 2.247, 19.719], [7.402, 5.612, 22.844], [2.148, 4.499, 23.134], [3.902, 3.088, 22.649], [4.14, 8.903, 15.931], [5.934, 2.954, 16.546], [3.355, 8.478, 18.489], [0.706, 5.504, 12.811], [3.958, 5.047, 20.107], [2.641, 2.029, 13.815], [9.925, 7.676, 15.083], [1.826, 7.521, 17.977], [0.035, 2.086, 18.95], [3.435, 2.926, 19.69], [6.079, 6.014, 12.608], [7.853, 3.489, 16.034], [5.179, 10.259, 16.09], [5.657, 4.415, 21.0], [5.639, 6.944, 17.543], [5.171, 5.894, 15.15], [8.038, 1.691, 15.282], [4.988, 4.403, 18.506], [7.438, 4.671, 14.62], [2.841, 5.698, 18.589], [0.678, 8.311, 16.292], [9.409, 9.838, 15.241], [8.449, 7.19, 16.017], [5.179, 3.697, 13.8], [1.092, 4.605, 16.793], [0.974, 1.683, 17.343]]}, "structure_after_r2SCAN": {"cell_angstrom": [10.5, 10.5, 30.0], "elements": "O O O O O Si Si O Si Si Si Si O O O O O O Si O O O Si O Si Si O Si Si O O O O O O Si O O O O Si O O O O Si Si Si O O O Si Si Si O O O O O O O Si O O O Si O O Si Si O O Hf Hf O Hf Hf O Hf O O O O O Hf O O O O Hf O O Hf Hf Hf Hf Hf O Hf O O Hf Hf O O O O O O O O Hf O O Hf O Hf O O O O O Hf O O Hf O O O O O Hf O O O O Hf O Hf O O O Hf O O O O Y Nb O Nb Nb Nb O O Nb Nb O O O O O O O O O O O Y O", "tags": "11100010101011010011110001001100010111001110101101010011110111000111000021212112221112111112212111112221211122222222222121111112212221112112122211111111111111111111111111", "positions_angstrom": [[7.784, 0.476, 10.376], [1.147, 8.023, 9.578], [8.172, 0.185, 13.092], [3.056, 2.138, 5.461], [9.836, 2.84, 7.754], [6.588, 8.017, 8.711], [9.416, 8.046, 11.651], [6.633, 6.939, 7.506], [2.738, 8.256, 9.461], [5.746, 5.693, 7.019], [5.142, 1.927, 11.266], [9.728, 3.36, 6.2], [9.581, 9.263, 10.593], [9.823, 3.831, 16.012], [7.892, 8.933, 8.556], [0.968, 0.712, 12.371], [4.562, 0.267, 6.628], [6.863, 2.815, 7.694], [6.429, 7.447, 11.817], [2.487, 10.002, 20.93], [6.531, 1.968, 12.118], [6.41, 7.37, 10.184], [1.737, 2.535, 6.295], [1.404, 1.349, 7.371], [3.181, 6.99, 6.874], [0.74, 6.516, 9.992], [0.522, 5.616, 8.703], [4.098, 9.515, 7.495], [8.159, 0.218, 14.731], [3.154, 9.938, 13.003], [2.936, 9.624, 8.647], [5.341, 8.984, 8.384], [10.031, 4.957, 6.325], [9.247, 2.147, 11.775], [1.696, 6.51, 6.473], [0.315, 1.882, 11.465], [3.451, 8.454, 10.875], [0.42, 6.141, 14.855], [3.284, 7.019, 8.509], [5.412, 4.876, 8.38], [4.203, 9.501, 11.859], [0.536, 1.645, 9.885], [2.585, 4.642, 13.404], [1.871, 3.975, 7.063], [1.139, 3.233, 11.931], [6.883, 3.196, 6.099], [2.68, 3.273, 12.622], [2.097, 0.518, 13.555], [3.531, 8.483, 6.372], [3.802, 2.803, 11.582], [0.426, 2.668, 5.339], [6.027, 5.128, 13.858], [5.512, 3.273, 8.494], [0.095, 1.511, 8.326], [9.837, 6.636, 10.883], [7.934, 7.887, 12.223], [1.802, 5.933, 11.008], [10.365, 7.995, 12.988], [6.562, 4.777, 5.97], [4.696, 0.369, 11.12], [1.552, 0.198, 14.986], [8.703, 10.025, 9.421], [9.449, 0.382, 8.229], [4.343, 6.039, 6.294], [8.344, 2.953, 5.492], [7.913, 1.185, 11.849], [5.621, 2.643, 9.923], [5.462, 8.622, 12.374], [0.892, 5.282, 7.165], [4.426, 1.811, 6.252], [4.299, 2.592, 7.675], [5.72, 2.302, 5.404], [7.645, 2.105, 24.085], [0.601, 9.16, 20.332], [2.392, 0.961, 24.505], [3.211, 1.734, 20.774], [4.145, 2.112, 24.085], [4.747, 7.066, 20.254], [7.657, 6.93, 17.668], [2.39, 6.215, 24.513], [0.642, 3.365, 22.506], [9.392, 8.655, 24.454], [6.372, 0.567, 17.786], [3.34, 4.056, 16.262], [5.106, 2.381, 18.283], [5.897, 0.961, 24.508], [1.306, 1.57, 20.096], [7.546, 6.36, 19.628], [6.169, 9.574, 20.712], [7.81, 0.633, 19.133], [9.844, 7.512, 20.455], [0.64, 5.89, 22.698], [4.14, 7.365, 24.082], [0.587, 5.817, 20.055], [9.393, 10.022, 22.976], [4.438, 5.79, 16.761], [7.669, 4.226, 19.838], [6.653, 2.369, 19.561], [4.427, 2.678, 15.18], [9.409, 4.844, 20.797], [9.39, 6.213, 24.515], [0.642, 2.108, 24.086], [5.894, 10.026, 22.98], [9.18, 9.998, 20.703], [5.892, 6.217, 24.512], [1.812, 7.593, 19.964], [2.667, 6.726, 16.319], [0.496, 6.48, 18.078], [7.645, 0.64, 22.687], [5.892, 3.403, 24.46], [9.393, 3.4, 24.468], [2.392, 10.029, 22.976], [2.389, 8.656, 24.448], [0.642, 8.616, 22.496], [7.643, 7.362, 24.085], [0.642, 0.643, 22.69], [9.392, 4.772, 22.993], [7.652, 3.363, 22.506], [5.889, 8.657, 24.454], [0.964, 9.507, 18.38], [4.143, 8.617, 22.496], [4.35, 0.71, 19.656], [0.431, 10.541, 16.645], [2.397, 5.074, 20.874], [7.02, 9.788, 15.353], [7.9, 8.131, 20.481], [0.68, 4.096, 18.776], [7.647, 8.612, 22.498], [4.141, 5.889, 22.699], [7.929, 4.674, 17.692], [4.146, 0.643, 22.692], [5.892, 4.777, 22.99], [2.394, 3.402, 24.46], [7.907, 8.786, 18.607], [9.415, 0.762, 17.895], [4.101, 1.381, 16.815], [0.641, 7.364, 24.082], [5.104, 0.934, 14.499], [4.246, 9.033, 20.224], [9.391, 0.956, 24.506], [8.984, 2.465, 19.609], [7.644, 5.889, 22.699], [2.39, 4.776, 22.989], [4.144, 3.365, 22.503], [4.211, 9.05, 15.825], [6.06, 3.129, 16.415], [3.587, 8.702, 18.386], [0.776, 5.521, 12.776], [4.202, 5.305, 19.992], [2.73, 2.067, 13.757], [10.134, 7.83, 15.002], [2.075, 7.728, 17.851], [0.211, 2.299, 18.817], [3.659, 3.17, 19.59], [6.181, 5.99, 12.474], [8.015, 3.603, 15.928], [5.289, 10.365, 16.055], [5.892, 4.668, 20.878], [5.85, 7.107, 17.344], [5.307, 5.973, 14.988], [8.184, 1.772, 15.241], [5.224, 4.604, 18.404], [7.554, 4.702, 14.462], [3.111, 5.944, 18.491], [0.875, 8.466, 16.218], [9.534, 9.937, 15.205], [8.665, 7.279, 15.898], [5.245, 3.74, 13.681], [1.268, 4.794, 16.649], [1.083, 1.885, 17.183]]}, "run_times": ["melt and quench of 2 cells with the learned potential PET-MAD, 64 runs (170 atoms): 3,307 to 7,091 s each on 4 vCPUs (AMD EPYC, Intel Xeon).", "r²SCAN relaxation, 127 runs (170 atoms): 112 to 1,051 s each on 16 vCPUs (AMD EPYC, Intel Xeon).", "HSE06 single point, 4 runs (170 atoms): 429 to 949 s each on 16 vCPUs (AMD EPYC, Intel Xeon)."]}